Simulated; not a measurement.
{"material": "amorphous SiO₂/largely crystalline HfO₂ with an oxide layer of 75% Po and 25% Ta", "family": "dipole layers between amorphous silica and largely crystalline hafnia", "design": {"dopant": "Po", "codopant": "Ta", "share": 25}, "added_cations_1e14_per_cm2": {"Po": 5.44, "Ta": 1.81}, "method": "Learned potentials made this structure. NEP89 quenched the two films, and PET-MAD relaxed them, and then, with every mass set to 25 u, melted the middle of the stack at 5000 K, held it at 3200 K for 4.5 ps, cooled it to 1400 K in 9 ps and then to 100 K, and relaxed it. r²SCAN at 500 eV (PAW, Γ point, dipole correction) then relaxed it for up to 12 steps, towards 0.12 eV/Å. Atoms tagged 0 stayed where the potentials put them, and those tagged 2 moved as one body. The undoped stacks' and crystalline oxides' values were calculated beforehand in the DFT code, with the same PAW files. A threshold shift is the vacuum step of a blank, which is the same stack with a layer of HfO₂, less this stack's.", "check_against_measurements": "This method missed its check: for six elements, differences between mean shifts were 0.32 V off, where 0.25 was allowed and predicting no change gives 0.44. That supports a large change's direction, and not its size. The other quantities are unchecked. No measured shift was compared for Po.", "limits": "There is no silicon channel, gate metal or fixed charge, and the layer was put at the interface by hand. The potentials have no explicit long-range electrostatics. PET-MAD's energies favour large dipoles more than r²SCAN's do, so it probably exaggerates differences between layers. The slab's free faces can set its gap. The melt's height is fixed by an assumed volume for each oxide, which the added thickness mostly repeats.", "note": "This is one small glass. Its step scatters from glass to glass by 0.6 to 1.2 V, depending on the layer, so only the mean of many is a prediction. A state's shares are as the DFT code divides it among the atoms, and another division would give other shares.", "zero_of_the_shifts": "The blank only adds HfO₂ to HfO₂, which should shift nothing, yet its vacuum step lies 0.26 ± 0.05 V from that of the stack with no layer, for an unknown cause. So the zero of these shifts is unsure by about that much, and those from the blank were mostly more negative than the measured ones.", "threshold_shift_of_all_cells_V": {"mean": -0.857, "standard_error": 0.063, "cells": 126, "mean_from_the_stack_with_no_layer": -0.587}, "r2SCAN": {"vacuum_step_hafnia_less_silica_eV": -0.643, "slab_gap_eV": 3.456, "highest_filled_state_shares": {"Si": 0.0, "O": 0.87, "Hf": 0.03, "Ta": 0.0, "Po": 0.1}, "lowest_empty_state_shares": {"Si": 0.0, "O": 0.43, "Hf": 0.07, "Ta": 0.06, "Po": 0.43}, "threshold_shift_V": -0.775, "largest_force_left_eV_per_angstrom": 0.116, "dopants": {"Po": {"effective_coordination_number": 3.98, "oxygen_bond_angstrom": 2.101, "share_of_its_oxygens_on_Si": 0.29, "share_of_its_oxygens_on_Hf": 0.43}, "Ta": {"effective_coordination_number": 5.44, "oxygen_bond_angstrom": 1.963, "share_of_its_oxygens_on_Si": 0.18, "share_of_its_oxygens_on_Hf": 0.55}}, "Si_O_Si_bridges": 43, "oxygens_on_one_Si": 10, "O_O_bonds": 0}, "structure_from_the_learned_potentials": {"cell_angstrom": [10.5, 10.5, 30.0], "elements": "Si O O Si Si Si Si O O Si Si O Si O O O O O O Si O O Si O O O O Si O Si O Si O O O O O O Si O O O Si O Si O Si Si O Si O Si Si O O Si O O O O O O O Si O Si O O O O O O O O O Hf Hf Hf O O O Hf O Hf O Hf O Hf Hf Hf O O O Hf O O Hf Hf O O Hf Hf O O O Hf O O Hf O O Hf O O O O O Hf Hf O O Hf O O Hf O O Hf Hf O O O O O O O O O O O Hf O O O O Ta O O Po O O O O Ta Po O Po Po O O O O O Po Po O O O O", "tags": "0001100000110101011101100110010111110111010011111000110111100100101010101212122222122221221121121121212111221112112121221122122221112112112111221111111111111111111111111", "positions_angstrom": [[0.76, 0.581, 6.094], [4.452, 4.374, 8.26], [8.65, 3.185, 6.983], [4.533, 3.827, 12.307], [9.841, 4.833, 10.718], [4.683, 7.5, 6.793], [5.706, 1.906, 6.186], [0.191, 9.733, 6.8], [2.17, 0.05, 5.441], [8.631, 1.666, 6.394], [6.262, 7.256, 10.765], [4.679, 7.113, 10.495], [9.533, 9.768, 7.943], [2.662, 6.695, 14.847], [4.379, 6.017, 6.18], [0.481, 3.845, 11.386], [1.183, 1.844, 7.019], [2.15, 0.979, 12.039], [8.528, 4.698, 11.656], [7.93, 0.619, 12.711], [5.341, 3.475, 5.922], [5.737, 10.109, 9.393], [7.335, 5.13, 12.702], [3.704, 10.429, 7.696], [3.813, 7.754, 8.149], [4.522, 10.25, 11.796], [10.427, 6.371, 10.676], [9.352, 4.511, 7.587], [2.787, 3.875, 6.283], [2.277, 5.619, 13.702], [4.206, 8.718, 5.803], [0.66, 4.252, 15.916], [10.042, 9.714, 9.481], [7.116, 0.019, 13.998], [1.352, 5.306, 16.951], [6.848, 0.896, 11.499], [7.197, 1.58, 5.644], [6.579, 8.738, 11.342], [3.278, 4.284, 9.374], [6.637, 6.403, 12.023], [8.646, 0.603, 7.636], [4.008, 4.031, 10.782], [1.56, 3.396, 7.23], [2.054, 3.38, 8.776], [3.362, 7.178, 9.571], [3.553, 4.72, 13.256], [1.061, 7.381, 11.278], [3.648, 1.133, 11.573], [2.178, 8.01, 10.266], [7.62, 7.162, 7.942], [9.89, 1.242, 5.401], [4.726, 0.668, 8.726], [5.955, 10.155, 10.986], [4.324, 2.242, 12.546], [8.622, 8.436, 7.939], [10.078, 9.985, 11.071], [7.132, 6.871, 9.46], [3.929, 1.396, 9.956], [6.093, 4.05, 12.64], [9.582, 4.357, 9.183], [0.354, 4.46, 6.951], [0.435, 8.79, 11.788], [4.675, 0.869, 5.466], [4.265, 4.461, 6.635], [8.821, 9.914, 12.087], [3.661, 10.243, 6.071], [2.627, 5.752, 9.447], [8.454, 5.859, 7.358], [1.742, 6.546, 12.488], [5.608, 1.663, 7.803], [8.822, 1.885, 13.138], [6.298, 7.531, 7.055], [6.272, 7.649, 14.71], [6.6, 1.516, 24.597], [4.953, 8.546, 20.962], [5.162, 1.514, 23.071], [8.546, 3.196, 17.386], [10.417, 5.01, 23.067], [6.274, 10.263, 22.784], [9.045, 5.008, 24.535], [3.748, 6.77, 22.592], [10.412, 1.514, 23.068], [2.33, 3.49, 18.748], [5.16, 8.516, 23.077], [3.746, 10.268, 22.589], [7.747, 10.263, 24.169], [9.006, 3.254, 22.584], [3.674, 6.837, 20.469], [7.75, 6.762, 24.17], [7.751, 3.259, 24.167], [10.4, 1.088, 11.024], [2.451, 6.728, 18.709], [3.789, 8.52, 24.549], [1.123, 5.085, 19.195], [10.256, 8.571, 20.872], [9.0, 6.764, 22.585], [3.635, 10.362, 20.447], [8.914, 10.116, 20.395], [1.348, 8.515, 24.596], [10.324, 5.023, 20.94], [2.497, 6.764, 24.174], [9.093, 3.387, 20.515], [6.283, 3.262, 22.776], [9.767, 1.468, 20.866], [7.635, 3.213, 19.219], [3.616, 3.189, 20.373], [1.034, 3.262, 22.776], [6.606, 5.01, 24.597], [1.429, 1.831, 18.047], [10.421, 10.465, 15.776], [9.64, 1.485, 17.728], [2.499, 3.262, 24.17], [5.005, 4.928, 20.936], [1.156, 2.769, 16.281], [1.026, 6.764, 22.783], [5.121, 6.728, 19.09], [1.024, 10.265, 22.783], [8.893, 6.778, 20.449], [2.495, 10.265, 24.173], [9.041, 8.514, 24.54], [7.452, 10.395, 19.011], [6.309, 8.478, 19.121], [3.79, 1.515, 24.546], [3.755, 3.261, 22.588], [6.399, 5.015, 19.383], [6.275, 6.765, 22.786], [1.354, 5.012, 24.596], [10.411, 8.515, 23.069], [5.166, 5.012, 23.072], [7.68, 8.468, 20.663], [7.796, 5.062, 20.866], [2.434, 8.605, 20.396], [8.997, 10.265, 22.582], [7.114, 1.999, 16.659], [4.808, 1.514, 20.974], [6.601, 8.513, 24.599], [2.631, 9.867, 15.352], [6.783, 4.55, 17.226], [1.348, 1.518, 24.598], [5.244, 10.485, 15.996], [0.99, 8.431, 18.941], [2.516, 5.073, 20.673], [3.794, 5.013, 24.541], [9.04, 1.509, 24.542], [9.556, 4.371, 16.095], [3.583, 10.136, 17.003], [4.637, 9.855, 18.736], [10.241, 3.59, 18.797], [5.256, 3.173, 16.786], [1.128, 4.648, 14.359], [10.355, 6.723, 19.019], [1.249, 7.96, 16.864], [7.831, 5.464, 14.172], [3.011, 6.56, 16.769], [8.52, 10.328, 17.033], [9.77, 9.501, 18.56], [0.75, 8.808, 15.088], [7.709, 6.808, 15.956], [7.594, 6.625, 18.896], [9.147, 8.157, 15.543], [7.027, 8.491, 17.206], [3.392, 1.534, 17.244], [4.993, 3.435, 18.799], [5.408, 9.408, 14.31], [0.415, 2.2, 12.62], [3.998, 8.137, 16.848], [1.93, 10.209, 18.173], [4.177, 5.158, 16.664], [2.388, 1.445, 20.11]]}, "structure_after_r2SCAN": {"cell_angstrom": [10.5, 10.5, 30.0], "elements": "Si O O Si Si Si Si O O Si Si O Si O O O O O O Si O O Si O O O O Si O Si O Si O O O O O O Si O O O Si O Si O Si Si O Si O Si Si O O Si O O O O O O O Si O Si O O O O O O O O O Hf Hf Hf O O O Hf O Hf O Hf O Hf Hf Hf O O O Hf O O Hf Hf O O Hf Hf O O O Hf O O Hf O O Hf O O O O O Hf Hf O O Hf O O Hf O O Hf Hf O O O O O O O O O O O Hf O O O O Ta O O Po O O O O Ta Po O Po Po O O O O O Po Po O O O O", "tags": "0001100000110101011101100110010111110111010011111000110111100100101010101212122222122221221121121121212111221112112121221122122221112112112111221111111111111111111111111", "positions_angstrom": [[0.76, 0.581, 6.094], [4.452, 4.374, 8.26], [8.65, 3.185, 6.983], [4.71, 3.784, 12.205], [9.98, 4.836, 10.684], [4.683, 7.5, 6.793], [5.706, 1.906, 6.186], [0.191, 9.733, 6.8], [2.17, 0.05, 5.441], [8.631, 1.666, 6.394], [6.348, 7.233, 10.787], [4.762, 7.093, 10.508], [9.533, 9.768, 7.943], [3.066, 6.721, 14.761], [4.379, 6.017, 6.18], [0.625, 3.827, 11.311], [1.183, 1.844, 7.019], [2.273, 0.962, 12.204], [8.712, 4.74, 11.663], [8.027, 0.713, 12.547], [5.341, 3.475, 5.922], [5.722, 10.068, 9.359], [7.465, 5.07, 12.658], [3.704, 10.429, 7.696], [3.813, 7.754, 8.149], [4.654, 10.234, 11.834], [10.582, 6.364, 10.644], [9.352, 4.511, 7.587], [2.787, 3.875, 6.283], [2.599, 5.671, 13.628], [4.206, 8.718, 5.803], [1.134, 4.27, 15.853], [10.11, 9.696, 9.444], [7.227, 0.162, 13.839], [1.847, 5.324, 16.871], [6.945, 0.91, 11.323], [7.197, 1.58, 5.644], [6.679, 8.73, 11.31], [3.288, 4.267, 9.373], [6.746, 6.376, 12.042], [8.646, 0.603, 7.636], [4.061, 3.93, 10.727], [1.56, 3.396, 7.23], [2.054, 3.38, 8.776], [3.441, 7.172, 9.589], [3.879, 4.826, 13.125], [1.18, 7.388, 11.276], [3.739, 1.092, 11.632], [2.289, 8.045, 10.276], [7.62, 7.162, 7.942], [9.89, 1.242, 5.401], [4.726, 0.668, 8.726], [6.031, 10.136, 10.937], [4.444, 2.232, 12.549], [8.622, 8.436, 7.939], [10.213, 9.992, 11.02], [7.178, 6.839, 9.461], [3.938, 1.337, 9.993], [6.295, 3.942, 12.415], [9.582, 4.357, 9.183], [0.354, 4.46, 6.951], [0.518, 8.783, 11.772], [4.675, 0.869, 5.466], [4.265, 4.461, 6.635], [8.938, 9.993, 11.995], [3.661, 10.243, 6.071], [2.685, 5.75, 9.506], [8.454, 5.859, 7.358], [1.918, 6.587, 12.477], [5.608, 1.663, 7.803], [8.932, 1.991, 12.918], [6.298, 7.531, 7.055], [6.91, 7.81, 14.572], [7.201, 1.56, 24.525], [5.543, 8.589, 20.867], [5.763, 1.559, 22.999], [9.048, 3.253, 17.35], [11.018, 5.054, 22.995], [6.875, 10.308, 22.712], [9.646, 5.053, 24.463], [4.349, 6.814, 22.52], [11.013, 1.558, 22.996], [2.831, 3.508, 18.72], [5.76, 8.56, 23.005], [4.347, 10.312, 22.517], [8.348, 10.307, 24.097], [9.607, 3.299, 22.512], [4.228, 6.892, 20.386], [8.351, 6.806, 24.097], [8.352, 3.304, 24.095], [10.648, 1.063, 10.955], [2.992, 6.765, 18.61], [4.39, 8.564, 24.477], [1.669, 5.141, 19.132], [10.828, 8.628, 20.797], [9.601, 6.809, 22.512], [4.259, 10.39, 20.395], [9.466, 10.162, 20.345], [1.949, 8.559, 24.524], [10.903, 5.058, 20.864], [3.098, 6.809, 24.102], [9.645, 3.436, 20.454], [6.884, 3.307, 22.704], [10.342, 1.516, 20.758], [8.154, 3.238, 19.189], [4.161, 3.213, 20.323], [1.635, 3.306, 22.704], [7.207, 5.055, 24.525], [1.935, 1.877, 17.987], [10.685, 10.369, 15.59], [10.169, 1.552, 17.65], [3.1, 3.306, 24.098], [5.578, 4.976, 20.863], [1.65, 2.789, 16.215], [1.627, 6.808, 22.711], [5.654, 6.765, 18.981], [1.625, 10.31, 22.711], [9.456, 6.82, 20.396], [3.096, 10.31, 24.101], [9.642, 8.559, 24.467], [7.946, 10.475, 18.995], [6.89, 8.476, 19.031], [4.391, 1.559, 24.473], [4.356, 3.305, 22.516], [6.953, 5.052, 19.344], [6.876, 6.81, 22.714], [1.954, 5.056, 24.524], [11.012, 8.559, 22.997], [5.767, 5.056, 23.0], [8.246, 8.504, 20.586], [8.363, 5.104, 20.812], [3.008, 8.661, 20.271], [9.598, 10.309, 22.51], [7.646, 1.995, 16.65], [5.399, 1.563, 20.884], [7.202, 8.558, 24.527], [3.159, 9.92, 15.275], [7.297, 4.586, 17.174], [1.949, 1.562, 24.526], [5.773, 10.49, 15.978], [1.496, 8.502, 18.864], [3.09, 5.136, 20.59], [4.395, 5.058, 24.469], [9.641, 1.553, 24.47], [10.025, 4.381, 15.998], [4.066, 10.193, 16.938], [5.152, 9.836, 18.622], [10.726, 3.695, 18.7], [5.747, 3.229, 16.753], [1.532, 4.629, 14.284], [10.901, 6.779, 18.953], [1.75, 8.011, 16.785], [7.869, 5.268, 14.181], [3.506, 6.589, 16.676], [8.903, 10.472, 17.045], [10.279, 9.572, 18.506], [1.201, 8.806, 14.999], [8.21, 6.77, 15.779], [8.134, 6.664, 18.858], [9.884, 7.598, 15.077], [7.695, 8.516, 17.12], [3.932, 1.604, 17.157], [5.504, 3.486, 18.733], [5.721, 9.384, 14.332], [0.519, 2.216, 12.548], [4.522, 8.15, 16.649], [2.396, 10.282, 18.033], [4.652, 5.148, 16.53], [2.982, 1.441, 20.025]]}, "run_times": ["melt and quench of 2 cells with the learned potential PET-MAD, 64 runs (169 atoms): 2,143 to 4,948 s each on 4 vCPUs (AMD EPYC, Intel Xeon).", "r²SCAN relaxation, 128 runs (169 atoms): 543 to 2,041 s each on 16 vCPUs (AMD EPYC, Intel Xeon).", "HSE06 single point, 4 runs (169 atoms): 779 to 1,603 s each on 16 vCPUs (AMD EPYC)."]}